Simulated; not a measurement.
{"formula": "Cu2ZnSiTe2S2", "space_group": "C2", "property": "point defect", "of": {"defect": "S vacancy"}, "method": {"name": "HSE06 supercell at one k-point, with the atoms held where r²SCAN left them after a search in PBEsol, and corrected for its size", "program": "VASP 6.6.1, with our DFT code for the band gap and the permittivities, and pydefect 0.10.1 for the correction", "known_error": "Seven anion vacancies' levels were 0.5 eV from measured ones on average."}, "notes": ["Charges from +2 to −2 were calculated, in a supercell of 48 atoms whose images lie 10.5 Å apart. There, at one mean-value k-point, away from Γ, VASP relaxed 15 defect structures with PBEsol, and then, with r²SCAN, the best at each charge that the defect held. A relaxation stops, often at its first step in the second functional, once it is predicted to gain under 4 meV more in the first or 8 meV in the second, and that gain is counted. One that runs out of steps may have up to 50 meV left. The size correction (after Kumagai and Oba) uses a static permittivity of 10.8 to 11.4 by axis.", "Only the nearest neighbours are listed, so longer bonds may be left out.", "The remaining notes are on the crystal's structure and ground state.", "r²SCAN puts Cu's and Ag's filled d levels too high, so such a compound's gap is typically 0.6 to 1.1 eV too narrow, and can close."], "structure": {"cell": {"a": 12.405, "b": 5.602, "c": 5.575, "beta": 115.35}, "sites": [["Cu", "4c", 0.2496, 0, 0.3062], ["Zn", "2a", 0, 0.4745, 0], ["Si", "2b", 0, 0.0402, 0.5], ["Te", "4c", 0.1335, 0.7689, 0.871], ["S", "4c", 0.1192, 0.245, 0.383]], "relaxed_in": "r²SCAN", "starting_structure": "a calculated one from the Open Quantum Materials Database"}, "values": {"host_band_gap_eV": 1.78, "stable_charges": [0, -1, -2], "transition_levels": [{"charges": "0/-1", "above_valence_band_eV": 1.07, "below_conduction_band_eV": 0.71}, {"charges": "-1/-2", "above_valence_band_eV": 1.44, "below_conduction_band_eV": 0.34}]}, "ground_state": {"method": "r²SCAN", "program": "our DFT code", "energy_above_hull_meV_per_atom": 54, "magnetic_order": "none"}, "notes_on_the_results": {"notes": ["VASP then ran HSE06 on three of the defect's structures and on the perfect cell, with the atoms held. Those are the states that were stable in r²SCAN or might become so, and the hybrid hasn't tested any other charge. The valence-band top is the perfect cell's highest level, moved by r²SCAN's step from its k-point to the true top, and the gap of 1.8 eV is HSE06's by our DFT code. These values leave out spin–orbit coupling, which narrows the ground state's gap by 0.07 eV.", "As the Fermi level rises through the gap, the defect's charge goes from 0 to −1, then −2. (0/−1) lies 1.07 eV above the valence-band top and 0.71 eV below the conduction-band bottom. (−1/−2) lies 1.44 eV above the valence-band top and 0.34 eV below the conduction-band bottom. No positive state was found to be stable in the gap.", "Counting from the valence-band top, the study from r²SCAN's energies, in the same gap, has (0/−1) at 1.10 eV; (−1/−2) at 1.50 eV.", "At a charge of 0, one Cu atom nearby moves 1.2 Å towards the site, and then has 1 Cu at 2.39 Å, 1 Zn at 2.58 Å, 1 Si at 2.61 Å and 2 Te at 2.67 to 2.76 Å, while one other Cu atom moves 1.1 Å towards the site. At a charge of −1, with one unpaired electron and 61% of the atoms' spin on two Cu, one Zn, one Si and one Te, one Cu atom nearby moves 1.6 Å towards the site, and then has 1 Si at 2.31 Å, 1 Cu at 2.40 Å, 1 Zn at 2.49 Å and 1 Te at 2.67 Å, while one other Cu atom moves 1.2 Å towards the site. At a charge of −2, one Cu atom nearby moves 1.6 Å towards the site, and then has 1 Si at 2.26 Å, 1 Cu at 2.42 Å, 1 Zn at 2.43 Å and 1 Te at 2.69 Å, while one other Cu atom moves 1.2 Å."]}, "run_times": {"this_property": ["Our DFT code, r²SCAN single point (8 atoms, 48 k-points): 9 s on 4 vCPUs (Intel Xeon 6975P-C).", "Our DFT code, HSE06 single point with band energies (8 atoms, 100 k-points, bands at 3 k-points): 2.0 min on 16 vCPUs (AMD EPYC).", "Our DFT code, r²SCAN single point with band energies (8 atoms, 135 k-points, bands at 4 k-points): 13 s on 4 vCPUs (AMD EPYC).", "Our DFT code, r²SCAN DFPT Γ-point phonons, permittivity and Born charges with their ground state (8 atoms, 128 k-points, further k-points of its own for the field's response): 2.9 min on 4 vCPUs (AMD EPYC 9R45).", "pydefect, finite-size charge corrections, 16 runs: 2 to 3 s each on 4 vCPUs, summing to 35 s.", "Its runs, timed or not, include those on the perfect crystal, and the semilocal search for the defect's structures."]}}